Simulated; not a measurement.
{"formula": "Cu5Mg4Te3O18", "space_group": "C2/c", "property": "electric field gradients and quadrupole couplings", "method": {"name": "r²SCAN+U (U = 3 eV on Cu)", "program": "dft", "known_error": "In our tests on 74 crystals, none a known magnet or with a U, 83 quadrupole couplings lay typically 10% from the measured ones, but small ones can be far off, and in four salts with nearly degenerate d orbitals Fe's Mössbauer splittings were mostly 1.6 to 3 times too large."}, "notes": ["The gradients are for atoms at rest. Vzz is the tensor's principal value of largest size. A coupling is the size of eQVzz/h, for the isotope's tabulated quadrupole moment Q (Stone, IAEA, INDC(NDS)-0833, 2021). A site's number counts its element's sites in the structure's order.", "Spin–orbit coupling is left out, which can move the gradients at and beside Te. In our tests it moved some heavy elements' by next to nothing, and Bi's in Bi₂Se₃ by over half.", "The gradients are those of the magnetic state, whose order, uneven filling of the orbitals or slight distortion can give a site a gradient or an asymmetry that the structure's symmetry forbids. Where it makes a site's atoms differ, the largest is given. An NQR line leaves out the hyperfine field of that order, which would split it.", "The remaining notes are on the crystal's structure and ground state.", "In our tests on ten oxides and oxychlorides of divalent Cu, the gap in r²SCAN with a U missed measured ones by 0.4 eV on average, and was from 1.0 too narrow to 0.4 too wide.", "r²SCAN+U can choose the wrong magnetic order, or give one to a crystal that really has none."], "caution": "Some of these results are doubtful; see the notes after them.", "values": {"sites": {"Cu1": {"Vzz_1e21_V_per_m2": 24.2, "asymmetry": 0.02, "Vzz_axis": "towards a neighbouring O", "isotope": "63Cu", "quadrupole_coupling_size_MHz": 129, "highest_NQR_line_MHz": 64.5}, "Cu2": {"Vzz_1e21_V_per_m2": -19.2, "asymmetry": 0.07, "Vzz_axis": "at 81° to its shortest bond (to O)", "isotope": "63Cu", "quadrupole_coupling_size_MHz": 102, "highest_NQR_line_MHz": 51.0}, "Cu3": {"Vzz_1e21_V_per_m2": -19.5, "asymmetry": 0.52, "Vzz_axis": "at 78° to its shortest bond (to O)", "isotope": "63Cu", "quadrupole_coupling_size_MHz": 104, "highest_NQR_line_MHz": 54.0}, "Mg1": {"Vzz_1e21_V_per_m2": -0.96, "asymmetry": 0.63, "isotope": "25Mg", "quadrupole_coupling_size_MHz": 4.6, "highest_NQR_line_MHz": 1.29}, "Mg2": {"Vzz_1e21_V_per_m2": -1.93, "asymmetry": 0.98, "isotope": "25Mg", "quadrupole_coupling_size_MHz": 9.29, "highest_NQR_line_MHz": 2.47}, "Te1": {"Vzz_1e21_V_per_m2": 11.3, "asymmetry": 0.66}, "Te2": {"Vzz_1e21_V_per_m2": 3.98, "asymmetry": 0.96}, "O1": {"Vzz_1e21_V_per_m2": 6.85, "asymmetry": 0.75, "isotope": "17O", "quadrupole_coupling_size_MHz": 4.24, "highest_NQR_line_MHz": 1.17}, "O2": {"Vzz_1e21_V_per_m2": 11.2, "asymmetry": 0.14, "isotope": "17O", "quadrupole_coupling_size_MHz": 6.92, "highest_NQR_line_MHz": 2.07}, "O3": {"Vzz_1e21_V_per_m2": 12.2, "asymmetry": 0.23, "isotope": "17O", "quadrupole_coupling_size_MHz": 7.56, "highest_NQR_line_MHz": 2.25}, "O4": {"Vzz_1e21_V_per_m2": 12.4, "asymmetry": 0.82, "isotope": "17O", "quadrupole_coupling_size_MHz": 7.68, "highest_NQR_line_MHz": 2.09}, "O5": {"Vzz_1e21_V_per_m2": 10.8, "asymmetry": 0.85, "isotope": "17O", "quadrupole_coupling_size_MHz": 6.71, "highest_NQR_line_MHz": 1.82}, "O6": {"Vzz_1e21_V_per_m2": 11.3, "asymmetry": 0.62, "isotope": "17O", "quadrupole_coupling_size_MHz": 6.97, "highest_NQR_line_MHz": 1.96}, "O7": {"Vzz_1e21_V_per_m2": 9.09, "asymmetry": 0.47, "isotope": "17O", "quadrupole_coupling_size_MHz": 5.63, "highest_NQR_line_MHz": 1.62}, "O8": {"Vzz_1e21_V_per_m2": 11.1, "asymmetry": 0.21, "isotope": "17O", "quadrupole_coupling_size_MHz": 6.87, "highest_NQR_line_MHz": 2.04}, "O9": {"Vzz_1e21_V_per_m2": 8.26, "asymmetry": 0.32, "isotope": "17O", "quadrupole_coupling_size_MHz": 5.11, "highest_NQR_line_MHz": 1.5}}}, "structure": {"cell": {"a": 14.903, "b": 8.835, "c": 10.229, "beta": 96.98}, "sites": [["Cu", "4e", 0, 0.1694, 0.25], ["Cu", "8f", 0.1514, 0.167, 0.7635], ["Cu", "8f", 0.1654, 0.303, 0.05], ["Mg", "8f", 0.0168, 0.3417, 0.5255], ["Mg", "8f", 0.2014, 0.1359, 0.4211], ["Te", "4a", 0, 0, 0], ["Te", "8f", 0.1559, 0.4925, 0.2961], ["O", "8f", 0.07, 0.1572, 0.4235], ["O", "8f", 0.0717, 0.1672, 0.9467], ["O", "8f", 0.0722, 0.501, 0.4217], ["O", "8f", 0.0763, 0.0089, 0.6636], ["O", "8f", 0.0943, 0.3332, 0.1925], ["O", "8f", 0.1007, 0.35, 0.6857], ["O", "8f", 0.2182, 0.3331, 0.884], ["O", "8f", 0.2306, 0.3516, 0.4016], ["O", "8f", 0.2472, 0.4701, 0.1691]], "relaxed_in": "r²SCAN+U (U = 3 eV on Cu)", "starting_structure": "a calculated one from the Materials Project"}, "ground_state": {"method": "r²SCAN+U", "program": "dft", "energy_above_hull_meV_per_atom": 42, "magnetic_order": "antiferromagnetic", "kind_of_order_is_decided_in_this_method": false}, "notes_on_the_results": {"notes": ["By Löwdin's projections, Cu1's d orbitals hold 9.24 electrons, and dxy + dx²−y² − (dxz + dyz)/2 − dz² is +0.71, with z along the axis of Vzz; Cu2's d orbitals hold 9.26 electrons, and dxy + dx²−y² − (dxz + dyz)/2 − dz² is −0.67, with z along the axis of Vzz; Cu3's d orbitals hold 9.27 electrons, and dxy + dx²−y² − (dxz + dyz)/2 − dz² is −0.62, with z along the axis of Vzz. These counts move charge from anions to cations, so they compare only between sites with like neighbours, and to about 0.03 electron. A positive imbalance makes Vzz more positive, but uneven p orbitals, which aren't counted, often outweigh it.", "Where the asymmetry is near 1, Vzz's sign and axis say little.", "The remaining notes are on the crystal's structure and ground state.", "The magnetic order is undecided, since the lowest states are too close to rank with confidence.", "The electrons with a U may settle in several states, and this is the lowest that a search found in this cell."]}, "run_times": {"this_property": ["r²SCAN+U single point with electric field gradients (60 atoms, 72 k-points, spin-polarised): 3.0 min on 16 vCPUs (AMD EPYC).", "r²SCAN+U single point (60 atoms, 72 k-points, spin-polarised): 3.7 min on 16 vCPUs (AMD EPYC).", "Together these used 1.8 vCPU-hours."]}}